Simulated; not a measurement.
{"formula": "Bi2Sn2Te5", "space_group": "P-3m1", "property": "refractive index and optical absorption", "method": {"name": "r²SCAN+rVV10 by independent particles, moved to HSE06's gap, without excitons, local fields, phonons or spin–orbit coupling", "program": "dft", "known_error": "In our test on PbTe, whose gap spin–orbit coupling nearly closes, this method falsely made it a solar cell of 28% efficiency."}, "notes": ["Local fields would lower the index and the absorption most for light polarised perpendicular to its layers. In our tests on four layered semiconductors, that index less the one within the layers was 0.2 to 0.6 too high, so a large birefringence may be half the real one, and a small one many times too small or of the wrong sign. If p, d or f levels of Bi and Te form a band edge, spin–orbit coupling mixes them, which can brighten a weak or forbidden transition, though not one that parity forbids.", "The onsets share the error of HSE06's gap. In our tests on 56 compounds of Tl, Pb or Bi, HSE06 without spin–orbit coupling missed the measured gap by 0.5 eV on average, and was usually too wide.", "The remaining notes are on the crystal's structure and ground state.", "Without spin–orbit coupling, the gap in r²SCAN+rVV10 of a compound of Pb, Bi or Po can be far wider than the real one, as it is in PbTe and Bi₂Te₃.", "With spin–orbit coupling a gap in r²SCAN+rVV10 is usually too narrow, so it needn't be nearer the real one than the gap without."], "caution": "Some of these results are doubtful; see the notes after them.", "structure": {"cell": {"a": 4.43, "c": 17.761}, "sites": [["Bi", "2c", 0, 0, 0.323], ["Sn", "2d", "1/3", "2/3", 0.1048], ["Te", "1a", 0, 0, 0], ["Te", "2d", "1/3", "2/3", 0.4179], ["Te", "2d", "1/3", "2/3", 0.7923]], "relaxed_in": "r²SCAN+rVV10", "starting_structure": "a calculated one from the Open Quantum Materials Database"}, "values": {"refractive_index_at_long_wavelengths": 5.79, "electronic_permittivity": 33.5, "refractive_index_at_589_nm": 4.87, "refractive_index_at_589_nm_by_polarisation": {"across c": 4.69, "along c": 5.21}, "birefringence_at_long_wavelengths": 0.284, "birefringence_at_589_nm": 0.512, "abbe_number": null, "onset_of_direct_absorption_at_1_per_μm_eV": 0.79, "onset_above_band_gap_eV": 0.09, "onset_of_direct_absorption_at_10_per_μm_eV": 1.14, "direct_absorption_at_589_nm_per_μm": 110, "efficiency_of_an_ideal_solar_cell_0.5_μm_thick_by_direct_absorption_percent": 21.6}, "ground_state": {"method": "r²SCAN+rVV10", "program": "dft", "energy_above_hull_meV_per_atom": 3, "magnetic_order": "none"}, "notes_on_the_results": {"notes": ["Spin–orbit coupling takes much of HSE06's gap, so this spectrum, which lacks it, may be far from the real one.", "Every transition is moved up by 0.12 eV, which makes the least direct gap 0.70 eV, as in HSE06. That is also its band gap.", "The transition across r²SCAN+rVV10's least direct gap, at Γ, is weak: its Kane energy 2|p|²/m is 0.59 eV, as a mean over polarisations (0.00 across c and 1.8 along c). The first transition at that point whose mean Kane energy is 1 eV or more lies 0.19 eV higher.", "The polarisations' onsets lie close together: their spread, from where one reaches 1 per μm to where all do, is 0.04 eV.", "Up to 8 eV, the mean ε₂, smoothed, has peaks of 61 at 1.7 eV and 5.6 at 7.0 eV.", "Light of 589 nm lies above the direct gap, so the index there is the real part of a complex one, which we haven't tested and which can change fast with the wavelength. The mean index doesn't rise from 656 nm to 486, where it is 5.68 and 3.80, so it has no Abbe number.", "Sunlight (AM1.5G) offers 60.8 mA/cm² above the band gap of 0.70 eV, of which a film 500 nm thick on a mirror, with no reflection at its front, absorbs 56.0. With only the radiative loss of a perfect absorber with that gap, a film's efficiency would be 21.6%.", "Spin–orbit coupling, which is left out, leaves little or no band gap, and may move the onsets too. A solar cell's efficiency could be far from this one."]}, "run_times": {"this_property": ["HSE06 single point with band energies (9 atoms, 72 k-points, bands at 3 k-points): 23 s on 16 vCPUs (AMD EPYC 9R45).", "r²SCAN+rVV10 single point with independent-particle optics, 2 runs (9 atoms, 144 k-points): 33 s (1 k-point for the optics, 16 empty bands) and 9.3 min (53 empty bands) on 4 vCPUs.", "Together these used 45 vCPU-minutes."]}}